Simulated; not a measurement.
{"formula": "C7H7Ag2BrO8S", "space_group": "P-1", "property": "band gap under pressure", "method": {"name": "r²SCAN+rVV10, from cells of slightly less and more volume with the shape and atoms relaxed, at 0 K", "program": "dft", "known_error": "In our tests of r²SCAN on nine mostly stiff crystals without moments, the gap's dE/d ln V was on average 1.0 eV from the measured one and its dE/dP 7 meV per GPa, though a soft crystal's error per GPa can be many times that."}, "notes": ["Its molecules, chains or layers are only weakly bound to one another, so the modulus, and any slope per GPa, is rough.", "The remaining notes are on the crystal's structure and ground state.", "r²SCAN+rVV10 puts Cu's and Ag's filled d levels too high, so such a compound's gap is typically 0.8 to 1.5 eV too narrow, and can close."], "caution": "Some of these results are doubtful; see the notes after them.", "values": {"gap_slope_with_pressure_meV_per_GPa": null, "gap_slope_with_log_volume_eV": null, "least_direct_gap_slope_with_log_volume_eV": null, "hydrostatic_bulk_modulus_GPa": 23.2}, "structure": {"cell": {"a": 6.47, "b": 9.288, "c": 10.101, "alpha": 82.81, "beta": 74.65, "gamma": 87.8}, "sites": [["Ag", "2i", 0.0335, 0.356, 0.4677], ["Ag", "2i", 0.347, -0.0248, 0.8579], ["H", "2i", 0.0599, 0.5998, 0.0991], ["H", "2i", 0.1849, 0.0574, 0.3782], ["H", "2i", 0.1871, 0.0775, 0.5268], ["H", "2i", 0.2807, 0.8034, 0.6563], ["H", "2i", 0.399, 0.2468, 0.6383], ["H", "2i", 0.4949, 0.8893, 0.611], ["H", "2i", 0.4705, 0.6775, 0.7665], ["C", "2i", 0.1883, 0.5825, 0.1499], ["C", "2i", 0.2536, 0.6962, 0.2054], ["C", "2i", 0.2887, 0.4483, 0.1608], ["C", "2i", 0.3104, 0.4839, 0.6437], ["C", "2i", 0.4207, 0.6789, 0.2711], ["C", "2i", 0.4519, 0.4273, 0.2262], ["C", "2i", 0.4812, 0.459, 0.7172], ["O", "2i", 0.0416, 0.1507, 0.8768], ["O", "2i", 0.0661, 0.9188, 0.3208], ["O", "2i", 0.2294, 0.6088, 0.6312], ["O", "2i", 0.2572, 0.3744, 0.5956], ["O", "2i", 0.235, 0.1235, 0.4317], ["O", "2i", 0.3073, 0.9601, 0.091], ["O", "2i", 0.3395, 0.8988, 0.6542], ["O", "2i", 0.5175, 0.2074, 0.6803], ["S", "2i", 0.134, 0.8689, 0.1841], ["Br", "2i", 0.2013, 0.2926, 0.0845]], "relaxed_in": "r²SCAN+rVV10", "starting_structure": "a measured one from the Crystallography Open Database"}, "ground_state": {"method": "r²SCAN+rVV10", "program": "dft", "energy_above_hull_meV_per_atom": 210, "band_gap_eV": 2.7, "magnetic_order": "none"}, "notes_on_the_results": {"notes": ["With 2% less and more volume (steps of 0.02 in ln V), and the shape and atoms relaxed, the pressure changes by +0.49 and −0.44 GPa, which is a bulk modulus of 23.2 GPa. Each 1% of volume changes a by 0.35%, b by 0.38% and c by 0.11%, and the angles too.", "The r²SCAN+rVV10 gap changes by −15 meV when squeezed and by +24 meV when stretched. Those make no single slope. The squeezed side alone gives a dE/d ln V of 0.75 eV and the stretched side 1.19, and neither counts as a result.", "The least direct gap changes by −8 meV when squeezed and by +23 meV when stretched. Those make no single slope. The squeezed side alone gives a dE/d ln V of 0.38 eV and the stretched side 1.14, and neither counts as a result.", "The remaining notes are on the crystal's structure and ground state.", "Its volume ends 5% smaller than in the measured structure from which it began. The calculation leaves out thermal and zero-point expansion."]}, "run_times": {"this_property": ["r²SCAN+rVV10 relaxation in a fixed cell, 11 runs (52 atoms, 72 k-points): from 34 s (1 step) to 5.1 min (10 steps) on 16 vCPUs, summing to 21 min.", "r²SCAN+rVV10 single point with band energies, 3 runs (52 atoms, 16 k-points, bands at 37 k-points): 11 to 19 s each on 16 vCPUs (AMD EPYC), summing to 46 s.", "Together these used 5.9 vCPU-hours."]}}